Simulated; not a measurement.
{"material": "amorphous La₅₃Ti₃₃Si₁₄ oxide", "family": "amorphous high-κ oxides", "design": {"base": "La", "second": "Si", "second_percent": 14, "third": "Ti", "third_percent": 33, "fourth": null, "fourth_percent": 0, "nitrogen": 0}, "nominal_atomic_percent": {"La": 19.38, "O": 63.44, "Si": 5.12, "Ti": 12.07}, "method": "One cell of this glass, which learned potentials quenched from the melt and DFT then relaxed. One cell's values scatter about the glass's. Springs kept the hot anions from pairing. So fast a quench leaves more disorder than a real glass has, and the composition may really crystallise or unmix. VASP then calculated the cells in r²SCAN+rVV10 at one k-point, without spin. A cell counts as relaxed if no force is over 0.15 eV/Å. A learned potential proposes how the ions follow a strain or a field, and directions in which it slides are pinned. That can leave one cell's modulus a fifth too high. The moduli are Voigt's averages, an upper bound. Neighbours are counted within 1.32 times the cation's usual distance to its three nearest anions, and their means are over the cations. The mean bond length averages each kind of bond's median. The formation energy is from the elements' crystals and molecules, whose runs had their own cutoff and k-meshes, with no correction. The electrons' responses are plain r²SCAN's. The spectrum is of independent electrons on a finer mesh, with the empty bands raised by HSE06's shift. Tauc's line is fitted where α is 30,000 to 200,000 per cm, and no gap is given where it ends well below the cells' lowest transitions. The index is at 633 nm, from ε∞ in a finite field, with that spectrum's dispersion.", "check_against_measurements": {"summary": "Against measurements on dense films and bulk glasses of oxides and oxynitrides, this method's mean error, and its root-mean-square error in a change, were: density 1% low and 5% (45 cases); Young's modulus 18% low and 21% (29 cases); index 1% high and 3% (34 cases); dielectric constant κ 3% low and 37% (76 cases); Tauc gap 13% low and 23% (31 cases, and 1 with no value). Over amorphous materials of all sorts, they were 1% high and 2% for 50 bond lengths, and 1% high and 13% for 53 coordination numbers. No formation energy or thermal conductivity was compared.", "properties": {"density": {"bar": "met", "least_change_taken_as_resolved": "12%"}, "Young's modulus": {"bar": "missed, with an error in a change of 21% (23% among films), against a bar of 11% and 64% for predicting no change", "least_change_taken_as_resolved": "26%"}, "refractive index": {"bar": "missed, with an error in a change of 4.1% among films, against a bar of 3.5% and 19% for predicting no change", "least_change_taken_as_resolved": "7%"}, "dielectric constant κ": {"bar": "missed, with an error in a change of 37% (45% among films), against a bar of 15% and 90% for predicting no change", "least_change_taken_as_resolved": "57%"}, "Tauc gap": {"bar": "missed, with an error in a change of 23%, against a bar of 9% and 39% for predicting no change", "least_change_taken_as_resolved": "26%"}, "mean bond length": {"bar": "missed, with an error in a change of 2.7% among films, against a bar of 2% and 22% for predicting no change", "least_change_taken_as_resolved": "4%"}, "mean coordination number": {"bar": "missed, with an error in a change of 13% (15% among films), against a bar of 10% and 69% for predicting no change", "least_change_taken_as_resolved": "17%"}}}, "known_limit": "In the comparison with measurements, five of nine films with much La or Zr had a calculated κ of 1.6 to 1.8 times the measured one, though two of LaLuO₃ had a third too little. So a rise in κ that comes from adding either may not be real.", "atoms_in_the_cell": {"La": 18, "O": 61, "Si": 5, "Ti": 12}, "density_g_per_cm3": 5.206, "youngs_modulus_gpa": 94.758, "mean_coordination": 6.229, "mean_bond_length_angstrom": 2.264, "formation_energy_ev_per_atom": -3.552, "static_dielectric_constant": 21.811, "refractive_index": 2.071, "tauc_gap_ev": 4.516, "bulk_modulus_gpa": 82.085, "shear_modulus_gpa": 36.233, "electronic_dielectric_constant": 4.136, "hse06_gap_between_levels_at_gamma_ev": 4.364, "failures": [], "structure_from_the_learned_potential": {"cubic_cell_side_angstrom": 11.059, "positions_angstrom": {"La": [[8.622, 10.82, 6.074], [6.971, 6.646, 6.107], [9.678, 0.977, 9.54], [3.632, 0.485, 9.936], [6.008, 4.726, 2.168], [3.416, 2.259, 2.64], [0.379, 9.669, 0.647], [10.603, 7.503, 6.513], [2.952, 6.909, 1.352], [9.131, 8.206, 3.292], [3.727, 4.118, 9.533], [9.117, 8.125, 9.517], [9.391, 4.587, 8.383], [7.1, 10.142, 0.996], [9.725, 1.417, 2.593], [4.304, 0.844, 6.328], [3.49, 7.995, 6.993], [0.516, 2.356, 6.239]], "O": [[8.013, 5.983, 10.251], [1.113, 6.216, 3.073], [2.1, 4.252, 4.777], [2.76, 9.423, 4.895], [4.321, 9.136, 2.238], [1.656, 6.853, 5.687], [6.873, 9.075, 3.169], [2.521, 2.417, 10.788], [0.982, 10.964, 9.299], [1.402, 8.694, 7.814], [7.435, 9.987, 7.988], [5.858, 4.819, 8.781], [9.543, 10.255, 2.262], [1.556, 7.611, 10.628], [1.666, 5.018, 10.788], [5.795, 10.735, 10.182], [8.641, 8.612, 5.495], [7.57, 4.34, 6.866], [10.945, 0.629, 4.532], [9.797, 7.402, 0.807], [4.399, 10.124, 8.007], [3.856, 5.611, 6.325], [1.122, 3.286, 2.095], [1.574, 8.504, 2.313], [1.478, 0.047, 6.697], [4.335, 0.557, 1.366], [8.654, 6.77, 7.663], [6.808, 8.326, 10.326], [9.705, 1.674, 7.278], [2.544, 1.362, 4.804], [2.302, 6.035, 8.498], [2.173, 11.025, 2.661], [7.652, 2.688, 9.139], [3.679, 4.727, 2.619], [9.813, 4.915, 2.456], [10.44, 3.653, 4.438], [7.913, 1.278, 0.664], [7.929, 3.992, 0.812], [5.188, 10.908, 4.5], [5.377, 3.054, 0.314], [10.806, 6.335, 9.22], [9.056, 6.017, 4.749], [7.831, 3.73, 3.961], [0.162, 4.872, 6.842], [9.243, 10.079, 10.631], [3.589, 7.192, 3.785], [2.746, 9.934, 0.297], [4.852, 2.289, 8.28], [5.595, 2.626, 3.527], [10.246, 9.891, 7.684], [5.55, 7.533, 8.34], [4.957, 6.093, 11.023], [7.905, 1.174, 4.148], [5.419, 8.344, 5.586], [5.634, 5.491, 4.341], [6.383, 2.203, 6.028], [2.379, 3.426, 7.474], [7.616, 6.489, 2.052], [10.729, 3.216, 9.884], [0.223, 8.906, 4.597], [0.027, 1.315, 0.593]], "Si": [[0.801, 10.182, 7.884], [6.897, 2.396, 4.464], [9.198, 4.63, 3.966], [1.249, 6.275, 9.784], [3.38, 10.342, 1.731]], "Ti": [[6.01, 9.466, 8.862], [6.464, 3.275, 7.795], [7.087, 2.703, 10.969], [2.011, 5.055, 6.763], [0.843, 4.526, 3.414], [1.55, 10.875, 4.553], [5.244, 9.209, 3.994], [0.852, 2.936, 0.17], [1.719, 7.964, 4.087], [6.206, 6.502, 9.796], [3.848, 5.53, 4.423], [8.837, 5.872, 0.969]]}}, "structure_relaxed_by_dft": {"cubic_cell_side_angstrom": 11.016, "positions_angstrom": {"La": [[8.6, 10.798, 6.021], [6.937, 6.615, 6.08], [9.631, 0.974, 9.495], [3.6, 0.471, 9.891], [5.975, 4.726, 2.129], [3.398, 2.247, 2.611], [0.375, 9.654, 0.669], [10.564, 7.446, 6.499], [2.936, 6.892, 1.332], [9.106, 8.168, 3.279], [3.72, 4.112, 9.507], [9.072, 8.106, 9.479], [9.342, 4.559, 8.347], [7.085, 10.105, 0.998], [9.702, 1.446, 2.577], [4.262, 0.862, 6.308], [3.478, 7.96, 6.975], [0.536, 2.346, 6.212]], "O": [[7.979, 5.961, 10.211], [1.088, 6.199, 3.08], [2.091, 4.219, 4.76], [2.752, 9.383, 4.884], [4.318, 9.085, 2.231], [1.656, 6.798, 5.658], [6.861, 9.049, 3.164], [2.524, 2.407, 10.749], [0.984, 10.919, 9.278], [1.394, 8.641, 7.785], [7.399, 10.006, 7.945], [5.853, 4.815, 8.734], [9.522, 10.228, 2.277], [1.553, 7.59, 10.582], [1.644, 4.997, 10.757], [5.777, 10.715, 10.139], [8.61, 8.571, 5.481], [7.542, 4.301, 6.815], [10.886, 0.63, 4.523], [9.776, 7.383, 0.815], [4.368, 10.093, 7.972], [3.863, 5.581, 6.3], [1.09, 3.248, 2.085], [1.557, 8.469, 2.31], [1.483, 0.05, 6.677], [4.338, 0.545, 1.358], [8.596, 6.737, 7.641], [6.786, 8.311, 10.284], [9.672, 1.673, 7.247], [2.526, 1.372, 4.771], [2.307, 6.0, 8.461], [2.164, 10.969, 2.648], [7.625, 2.673, 9.104], [3.632, 4.734, 2.586], [9.773, 4.891, 2.447], [10.397, 3.621, 4.417], [7.895, 1.279, 0.68], [7.897, 3.971, 0.803], [5.172, 10.88, 4.491], [5.344, 3.053, 0.336], [10.759, 6.319, 9.163], [9.035, 5.991, 4.746], [7.785, 3.715, 3.936], [0.175, 4.833, 6.825], [9.189, 10.043, 10.605], [3.58, 7.175, 3.781], [2.751, 9.865, 0.291], [4.836, 2.273, 8.269], [5.543, 2.631, 3.51], [10.198, 9.85, 7.669], [5.524, 7.518, 8.308], [4.923, 6.069, 10.981], [7.858, 1.16, 4.096], [5.404, 8.313, 5.568], [5.619, 5.478, 4.301], [6.361, 2.174, 6.001], [2.397, 3.386, 7.445], [7.598, 6.465, 2.043], [10.662, 3.216, 9.86], [0.225, 8.883, 4.601], [0.04, 1.294, 0.582]], "Si": [[0.801, 10.134, 7.861], [6.849, 2.38, 4.431], [9.155, 4.605, 3.955], [1.242, 6.253, 9.739], [3.378, 10.291, 1.722]], "Ti": [[5.988, 9.453, 8.822], [6.436, 3.253, 7.76], [7.049, 2.682, 10.926], [2.026, 5.013, 6.736], [0.842, 4.502, 3.402], [1.537, 10.825, 4.539], [5.234, 9.182, 3.986], [0.852, 2.928, 0.166], [1.709, 7.929, 4.084], [6.181, 6.486, 9.756], [3.839, 5.506, 4.393], [8.818, 5.849, 0.957]]}}, "run_times": ["melt and quench on the learned potential PET-MAD-S 1.6 (with VASP's single points, to correct its pressure), 6 runs (96 to 101 atoms): 5,152 to 5,828 s each on 4 vCPUs (Intel Xeon).", "r²SCAN+rVV10 relaxation in VASP, 6 runs (96 to 101 atoms): 396 to 1,682 s each on 16 vCPUs (AMD EPYC, Intel Xeon).", "r²SCAN response to a field in VASP, 4 runs (96 to 101 atoms): 1,817 to 3,098 s each on 16 vCPUs (AMD EPYC, Intel Xeon).", "r²SCAN+rVV10 force constants in VASP, 4 runs (96 to 101 atoms): 840 to 1,661 s each on 16 vCPUs (AMD EPYC).", "r²SCAN+rVV10 elastic constants in VASP, 6 runs (96 to 101 atoms): 1,824 to 3,241 s each on 16 vCPUs (AMD EPYC, Intel Xeon).", "HSE06 levels in VASP, 4 runs (96 to 101 atoms): 355 to 518 s each on 16 vCPUs (AMD EPYC, Intel Xeon).", "r²SCAN optical spectrum in VASP, 4 runs (96 to 101 atoms): 924 to 1,655 s each on 16 vCPUs (AMD EPYC, Intel Xeon)."]}